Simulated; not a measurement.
{"formula": "AgPdO3", "space_group": "Cmmm", "property": "electric field gradients and quadrupole couplings", "method": {"name": "r²SCAN", "program": "dft", "known_error": "In our tests on 74 crystals, none a known magnet or with a U, 83 quadrupole couplings lay typically 10% from the measured ones, but small ones can be far off, and in four salts with nearly degenerate d orbitals Fe's Mössbauer splittings were mostly 1.6 to 3 times too large."}, "notes": ["The gradients are for atoms at rest. Vzz is the tensor's principal value of largest size. A coupling is the size of eQVzz/h, for the isotope's tabulated quadrupole moment Q (Stone, IAEA, INDC(NDS)-0833, 2021). A site's number counts its element's sites in the structure's order.", "The gradients are those of the magnetic state, whose order, uneven filling of the orbitals or slight distortion can give a site a gradient or an asymmetry that the structure's symmetry forbids. Where it makes a site's atoms differ, the largest is given. An NQR line leaves out the hyperfine field of that order, which would split it.", "The remaining notes are on the crystal's structure and ground state.", "Without a U, r²SCAN can turn an insulating oxide or halide with moments into a metal.", "r²SCAN can give a metal moments that are too large, or that the real one lacks, and can choose the wrong order."], "caution": "Some of these results are doubtful; see the notes after them.", "structure": {"cell": {"a": 7.269, "b": 10.447, "c": 3.099}, "sites": [["Ag", "2a", 0, 0, 0], ["Ag", "2b", 0.5, 0, 0], ["Pd", "4f", 0.25, 0.25, 0.5], ["O", "4j", 0, 0.165, 0.5], ["O", "8p", 0.2051, 0.3682, 0]], "relaxed_in": "r²SCAN", "starting_structure": "a guess, made by putting other elements into another crystal's structure, and relaxing or resizing it with learned potentials"}, "values": {"sites": {"Ag1": {"Vzz_1e21_V_per_m2": 6.74, "asymmetry": 0.16}, "Ag2": {"Vzz_1e21_V_per_m2": 11.6, "asymmetry": 0.0}, "Pd": {"Vzz_1e21_V_per_m2": null}, "O1": {"Vzz_1e21_V_per_m2": -11.1, "asymmetry": 0.6, "Vzz_axis": "along c", "isotope": "17O", "quadrupole_coupling_size_MHz": 6.85, "highest_NQR_line_MHz": 1.94}, "O2": {"Vzz_1e21_V_per_m2": -12.0, "asymmetry": 0.16, "Vzz_axis": "at 79° to its shortest bond (to Pd)", "isotope": "17O", "quadrupole_coupling_size_MHz": 7.4, "highest_NQR_line_MHz": 2.21}}}, "ground_state": {"method": "r²SCAN", "program": "dft", "energy_above_hull_meV_per_atom": 12, "magnetic_order": "ferromagnetic", "kind_of_order_is_decided_in_this_method": false}, "notes_on_the_results": {"notes": ["In 10²¹ V/m², Vzz comes out as −4.63 (asymmetry 0.85) at Pd. That isn't given as a value, since it's what is left of large parts that cancel, on which our codes have disagreed.", "By Löwdin's projections, O1's p orbital along the axis of Vzz holds 1.78 electrons, and the two across it 1.54 each on average; O2's p orbital along the axis of Vzz holds 1.81 electrons, and the two across it 1.54 each on average. These counts move charge from anions to cations, so they compare only between sites with like neighbours, and to about 0.03 electron. In our tests such counts followed large changes of a gradient, but not always those of about 10%.", "At Ag1 and Ag2, a coarser mesh of k-points may change the gradient by up to a quarter, or by 0.04 × 10²¹ V/m² where it is small.", "Where the asymmetry is near 1, Vzz's sign and axis say little.", "The remaining notes are on the crystal's structure and ground state.", "The magnetic order is undecided, since the lowest states are too close to rank with confidence."]}, "run_times": {"this_property": ["r²SCAN single point with electric field gradients, 2 runs (10 atoms, spin-polarised): 50 s (1,700 k-points) and 1.7 min (3,328 k-points) on 16 vCPUs (AMD EPYC).", "r²SCAN single point (10 atoms, 768 k-points, spin-polarised): 30 s on 16 vCPUs (AMD EPYC).", "Together these used 48 vCPU-minutes."]}}